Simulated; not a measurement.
{"formula": "CePa2O7", "space_group": "R-3m", "property": "band gap", "method": {"name": "HSE06, without phonons or spin–orbit coupling, but for the values that name the coupling", "program": "dft", "known_error": "In our three tests on gaps that end in an empty f level, HSE06 without spin–orbit coupling lay 0 to 1.1 eV above the measured optical gap."}, "notes": ["HSE06's band edges were sought on its k-mesh, at points where the ground state's bands lie at or near their edges, and where its own levels pointed to a narrower gap. So a place that symmetry doesn't fix is usually taken from those bands, and is only rough.", "The change that spin–orbit coupling makes to the gap is from HSE06 made self-consistent with it.", "Coordinates of k are in the reciprocal axes of the conventional cell.", "The remaining notes are on the crystal's structure and ground state.", "Few compounds of Pa have been made, so a missing competing phase is likelier than usual."], "values": {"band_gap_eV": 2.94, "gap_type": "indirect", "valence_top_at": "near k = (0.31, 0, 0.92)", "conduction_bottom_at": "zone-boundary point k = (0.5, 0, 0.5)", "least_direct_gap_eV": 3.0, "least_direct_gap_at": "zone-boundary point k = (0, 0.5, 1)", "band_gap_with_spin_orbit_eV": 2.79, "least_direct_gap_with_spin_orbit_eV": 2.88}, "structure": {"cell": {"a": 3.866, "c": 31.362}, "sites": [["Ce", "3a", 0, 0, 0], ["Pa", "6c", 0, 0, 0.4334], ["O", "3b", 0, 0, 0.5], ["O", "6c", 0, 0, 0.0737], ["O", "6c", 0, 0, 0.2212], ["O", "6c", 0, 0, 0.3588]], "relaxed_in": "r²SCAN", "starting_structure": "a calculated one from the Alexandria database"}, "ground_state": {"method": "r²SCAN", "program": "dft", "energy_above_hull_meV_per_atom": 0, "band_gap_eV": 1.65, "band_gap_with_spin_orbit_eV": 1.5, "magnetic_order": "none"}, "run_times": {"this_property": ["HSE06 single point with band energies, 2 runs (10 atoms): 41 s (49 k-points, bands at 4 k-points) and 14 min (100 k-points, bands at 3 k-points) on 16 vCPUs (Intel Xeon).", "HSE06+SOC single point with band energies (10 atoms, 49 k-points, bands at 4 k-points): 1.8 min on 16 vCPUs (AMD EPYC).", "Together these used 4.5 vCPU-hours."]}}